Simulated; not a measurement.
{"formula": "BaSrInNbO6", "space_group": "F-43m", "property": "band gap", "method": {"name": "HSE06, without phonons or spin–orbit coupling, but for the values that name the coupling", "program": "dft"}, "notes": ["HSE06's band edges were sought on its k-mesh, at points where the ground state's bands lie at or near their edges, and where its own levels pointed to a narrower gap. So a place that symmetry doesn't fix is usually taken from those bands, and is only rough.", "Coordinates of k are in the reciprocal axes of the conventional cell."], "values": {"band_gap_eV": 5.18, "gap_type": "indirect", "valence_top_at": "Γ", "conduction_bottom_at": "X", "least_direct_gap_eV": 5.24, "least_direct_gap_at": "near k = (0.5, 0, 0)", "band_gap_with_spin_orbit_eV": 5.17}, "structure": {"cell": {"a": 8.243}, "sites": [["Ba", "4a", 0, 0, 0], ["Sr", "4b", 0.5, 0.5, 0.5], ["In", "4c", 0.25, 0.25, 0.25], ["Nb", "4d", 0.75, 0.75, 0.75], ["O", "24g", 0.5096, 0.25, 0.25]], "relaxed_in": "r²SCAN", "starting_structure": "a calculated one from the Materials Project"}, "ground_state": {"method": "r²SCAN", "program": "dft", "energy_above_hull_meV_per_atom": 23, "band_gap_eV": 4.1, "magnetic_order": "none"}, "notes_on_the_results": {"notes": ["The gap with spin–orbit coupling is HSE06's, less the 0.01 eV that the coupling takes from the gap in r²SCAN on this structure."], "on_the_method": {"known_error": "In our tests on 35 oxides of early transition metals to which it gave over 4 eV, HSE06's gap was always wider than the measured one, mostly an edge of absorption, by 1.0 eV on average."}}, "run_times": {"this_property": ["HSE06 single point (10 atoms, 4×4×4 k-mesh): 6 s on 16 vCPUs (AMD EPYC).", "r²SCAN+SOC single point with band energies (10 atoms, 4×4×4 k-mesh, with a search for the band edges over many further k-points): 17 s on 16 vCPUs (AMD EPYC).", "Together these used 6.1 vCPU-minutes.", "Of these, the runs added for a study of the band edges with spin–orbit coupling (methods run: r²SCAN+SOC) used 4.5 vCPU-minutes.", "A calculation may also rest on runs that weren't added for it."]}}